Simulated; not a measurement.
{"material": "amorphous Fe₈₂B₁₂Ta₆", "nominal_atomic_percent": {"B": 12.0, "Fe": 82.0, "Ta": 6.0}, "how_its_cells_were_made": "The learned potential PET-OMat-S 1.0 cooled 4 melts of about 100 atoms (starting temperature 2500 to 2700 K) at 69 to 74 K/ps, with its pressure corrected to DFT's, to 45% of their starting temperature, and then to 300 K in a few ps. VASP, in r²SCAN at one k-point, with collinear spin from a ferromagnetic start, then relaxed each glass's atoms and volume at 0 K. So fast a quench leaves more disorder than a real glass has, and the composition may really crystallise or unmix.", "cell": "Number 1 of 4. One cell's values scatter about the glass's.", "atoms_in_the_cell": {"B": 12, "Fe": 82, "Ta": 6}, "structure": {"method": "A learned potential's quench, relaxed in r²SCAN by VASP.", "cubic_cell_side_angstrom": 10.477, "positions_angstrom": {"B": [[0.44, 9.12, 7.52], [3.89, 4.97, 2.85], [0.12, 4.73, 5.02], [5.3, 0.64, 4.85], [7.5, 3.23, 9.17], [8.98, 1.92, 6.13], [3.84, 7.51, 0.75], [7.54, 6.48, 7.48], [7.98, 9.67, 5.05], [9.26, 6.95, 2.53], [0.39, 8.41, 9.2], [3.99, 4.26, 8.75]], "Fe": [[1.7, 7.46, 7.7], [9.71, 10.14, 8.83], [3.65, 1.18, 8.71], [0.13, 0.05, 2.41], [7.44, 6.83, 9.58], [6.43, 9.82, 3.6], [4.7, 5.82, 9.85], [3.86, 9.66, 7.21], [9.56, 7.36, 7.6], [4.25, 0.91, 3.09], [1.1, 8.78, 3.95], [5.46, 6.16, 1.71], [4.62, 3.44, 6.98], [1.83, 0.76, 3.88], [8.27, 0.18, 6.92], [9.88, 8.94, 5.81], [9.57, 1.1, 0.33], [0.94, 9.98, 0.26], [3.24, 7.1, 3.09], [6.28, 5.39, 5.82], [0.71, 5.39, 7.2], [5.63, 8.15, 10.32], [7.27, 1.07, 8.93], [9.95, 6.65, 4.49], [7.65, 7.66, 5.67], [5.64, 7.38, 7.51], [5.95, 9.41, 5.97], [9.06, 2.21, 2.54], [3.85, 9.41, 4.39], [0.48, 3.78, 9.24], [6.5, 1.97, 2.96], [1.88, 9.44, 6.0], [3.57, 9.62, 10.34], [7.3, 2.99, 7.06], [9.27, 2.2, 8.51], [1.85, 7.57, 0.05], [7.62, 8.68, 8.08], [5.64, 1.19, 7.0], [7.31, 2.19, 0.6], [9.03, 8.73, 3.51], [1.97, 9.79, 8.63], [9.73, 8.36, 0.72], [8.1, 0.09, 2.05], [5.59, 7.33, 4.2], [3.92, 5.24, 4.89], [8.64, 5.94, 0.94], [8.79, 5.47, 6.19], [7.5, 4.14, 2.12], [0.79, 7.09, 2.24], [6.72, 4.62, 0.0], [3.2, 3.01, 3.26], [5.76, 4.57, 3.55], [5.61, 9.87, 8.71], [3.79, 7.59, 5.91], [3.04, 5.5, 1.19], [1.72, 4.95, 3.4], [7.32, 1.17, 5.03], [10.07, 3.49, 6.65], [2.98, 3.35, 10.4], [8.71, 4.86, 8.55], [3.71, 7.76, 8.85], [7.77, 9.67, 10.27], [9.64, 0.56, 4.54], [9.18, 3.69, 0.34], [10.35, 6.34, 9.58], [4.94, 3.45, 1.45], [2.24, 5.47, 9.26], [2.34, 3.26, 7.9], [9.83, 4.73, 2.82], [2.06, 3.89, 5.65], [3.52, 5.62, 7.22], [6.16, 4.91, 8.19], [0.42, 2.74, 4.25], [3.01, 1.19, 1.08], [1.32, 1.5, 9.52], [5.36, 2.77, 9.39], [7.68, 6.15, 3.62], [2.52, 9.37, 2.08], [4.79, 8.76, 2.16], [1.72, 6.59, 5.25], [0.79, 5.09, 0.86], [5.42, 2.79, 4.95]], "Ta": [[0.98, 2.68, 1.65], [7.27, 8.06, 1.76], [5.61, 0.36, 0.85], [8.19, 3.6, 4.6], [3.29, 1.42, 5.8], [0.62, 1.05, 6.87]]}}, "density": {"method": "The volume that VASP's r²SCAN gave after the learned potential's quench.", "known_error": "Against 31 measured amorphous metals it was 3% high on average, and its root-mean-square error in a change was 9%.", "g_per_cm3": 8.37}}